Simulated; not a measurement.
{"formula": "HfTiMnRh", "space_group": "P4mm", "property": "plasma frequency and Fermi velocity", "method": {"name": "r²SCAN", "program": "The DFT code and BoltzTraP2 26.3.1", "known_error": "In our tests on 28 metals, its plasma frequencies missed the measured ones by 13% in the median and were mostly too high, most of all in the magnets Fe and FeSn, at 1.7 and 2.6 times the measured."}, "notes": ["BoltzTraP2 interpolated the bands from 2023 irreducible k-points. The sums over the Fermi surface are at 300 K, without spin–orbit coupling. The plasma frequency is Drude's, unscreened. All electrons are taken to have one mean free path λ, which isn't calculated. Correlations that make electrons heavier are left out."], "structure": {"cell": {"a": 3.102, "c": 6.248}, "sites": [["Hf", "1a", 0, 0, 0], ["Ti", "1a", 0, 0, 0.4725], ["Mn", "1b", 0.5, 0.5, 0.2517], ["Rh", "1b", 0.5, 0.5, 0.7274]], "relaxed_in": "r²SCAN", "starting_structure": "a calculated one from the Alexandria database"}, "values": {"plasma_frequency_eV": 2.66, "rms_fermi_velocity_1e5_m_per_s": 4.72, "resistivity_times_mean_free_path_1e-16_ohm_m2": 34.7, "lowest_plasma_frequency_eV": 2.24, "highest_plasma_frequency_eV": 2.85, "resistivity_times_mean_free_path_along_best_axis_1e-16_ohm_m2": 30.8, "resistivity_times_mean_free_path_along_worst_axis_1e-16_ohm_m2": 46.2}, "ground_state": {"method": "r²SCAN", "program": "dft", "energy_above_hull_meV_per_atom": 31, "magnetic_order": "none"}, "notes_on_the_results": {"notes": ["The plasma frequency is 2.85 eV in the ab plane and 2.24 along c, with a root mean square of 2.66. On their own k-mesh, these sums have 0.18 states per eV and atom at the Fermi level.", "The resistivity times λ is 30.8 × 10⁻¹⁶ Ω m² in the ab plane and 46.2 along c, with a harmonic mean of 34.7."]}, "run_times": {"this_property": ["r²SCAN single point with band energies, 6 runs (4 atoms, 810 k-points): from 9 s (bands at 126 k-points) to 18 s (bands at 726 k-points) on 4 vCPUs (AMD EPYC), summing to 88 s.", "r²SCAN single point with band energies (4 atoms, 810 k-points, bands at 2,023 k-points): 15 s on 16 vCPUs (AMD EPYC).", "BoltzTraP2, band interpolation and Boltzmann transport, 4 runs (4 atoms, 4 bands): from 5 s (126 irreducible k-points) to 32 s (2,023 irreducible k-points) on 4 vCPUs (AMD EPYC), summing to 48 s.", "Together these used 13 vCPU-minutes."]}}